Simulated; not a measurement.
{"formula": "BaTi6O13", "space_group": "P-1", "property": "electronic permittivity and Born charges", "method": {"name": "HSE06 perturbation theory, with the ions held, on the structure from r²SCAN", "program": "dft", "known_error": "In our tests of HSE06 on 19 crystals without moments, the electronic permittivity was typically 2% from the measured one, and at worst 35% too low."}, "notes": ["The indices and the reflectance, at normal incidence, hold well below the gap and above the vibrations, and the polarisability is by Clausius and Mossotti's relation. A single permittivity is a mean over directions, and the single index and the reflectance follow from the mean electronic permittivity. The principal indices are listed lowest first, and the birefringence is their spread.", "Tensors have x along a and y in the plane of a and b, and a Born tensor is that of the atom at its site's listed position, with a row for each direction of the field. An element's sites are numbered in the structure's order.", "The structure's stability wasn't tested in HSE06.", "The remaining notes are on the crystal's structure and ground state.", "In a wide-gap oxide of Ti, V, Nb, Ta, Mo or W, the gap in r²SCAN is typically 0 to 15% below the measured edge of absorption, by our tests."], "values": {"electronic_permittivity": 5.09, "refractive_index": 2.26, "principal_refractive_indices": [2.223, 2.243, 2.299], "birefringence": 0.076, "reflectance_below_the_gap": 0.149, "electronic_polarisability_Å3_per_formula_unit": 31.7, "electronic_permittivity_tensor": [[5.04, -0.07, 0.04], [-0.07, 5.25, -0.06], [0.04, -0.06, 4.96]], "born_charges_e": [{"site": "Ba", "mean": 2.98, "tensor": [[2.88, -0.07, 0.01], [-0.04, 2.95, 0], [-0.01, 0.07, 3.11]]}, {"site": "Ti1", "mean": 5.47, "tensor": [[5.29, 0.34, 0.48], [-0.5, 6.27, 0.01], [0.33, -0.1, 4.86]]}, {"site": "Ti2", "mean": 5.97, "tensor": [[6.28, 1.39, -0.08], [-1.12, 6.16, 0.04], [-0.45, 0.83, 5.46]]}, {"site": "Ti3", "mean": 5.4, "tensor": [[5.55, -0.72, -0.15], [0.2, 5.1, 0.39], [-0.35, 0.18, 5.55]]}, {"site": "Ti4", "mean": 5.58, "tensor": [[5.74, -0.65, 0.13], [0.54, 4.51, -0.32], [0.18, -0.46, 6.5]]}, {"site": "Ti5", "mean": 5.66, "tensor": [[5.74, -0.58, 0.2], [-0.31, 6.69, -0.12], [1.0, 0.08, 4.56]]}, {"site": "Ti6", "mean": 5.32, "tensor": [[4.66, -0.45, -0.14], [0.51, 6.47, -0.49], [-0.3, -1.16, 4.84]]}, {"site": "O1", "mean": -2.92, "tensor": [[-3.03, -0.22, 0.57], [-0.04, -2.97, 1.75], [0.78, 1.75, -2.75]]}, {"site": "O2", "mean": -2.9, "tensor": [[-3.68, 0.69, 0.58], [0.89, -1.86, -0.17], [0.54, -0.17, -3.17]]}, {"site": "O3", "mean": -2.68, "tensor": [[-3.22, 0.25, 0.15], [0.38, -3.21, -0.16], [0.07, -0.24, -1.61]]}, {"site": "O4", "mean": -2.97, "tensor": [[-3.44, -1.3, -2.06], [-0.92, -2.53, -1.37], [-1.71, -1.29, -2.96]]}, {"site": "O5", "mean": -2.87, "tensor": [[-2.55, -0.13, -0.31], [-0.2, -3.47, -1.49], [-0.5, -1.47, -2.59]]}, {"site": "O6", "mean": -2.84, "tensor": [[-2.76, -0.13, -1.73], [-0.01, -2.67, -0.08], [-1.86, -0.07, -3.08]]}, {"site": "O7", "mean": -2.56, "tensor": [[-2.42, -0.49, 1.06], [-0.97, -2.66, 1.16], [1.29, 1.08, -2.61]]}, {"site": "O8", "mean": -2.68, "tensor": [[-2.07, 0.11, 0.88], [0.17, -3.59, 0.26], [0.72, 0.15, -2.39]]}, {"site": "O9", "mean": -2.75, "tensor": [[-2.06, 0.6, -0.53], [0.45, -3.18, 0.86], [-0.58, 1.17, -3.01]]}, {"site": "O10", "mean": -2.7, "tensor": [[-1.74, -0.04, -0.41], [0.25, -4.45, 0.16], [-0.3, 0.33, -1.9]]}, {"site": "O11", "mean": -3.03, "tensor": [[-2.92, 0.07, 1.72], [0.05, -3.26, 0.07], [1.63, -0.02, -2.92]]}, {"site": "O12", "mean": -2.67, "tensor": [[-3.25, 0.77, 1.21], [0.28, -1.65, -0.33], [1.22, -0.55, -3.1]]}, {"site": "O13", "mean": -2.82, "tensor": [[-2.99, 0.56, -1.59], [0.4, -2.66, -0.19], [-1.69, -0.11, -2.79]]}]}, "structure": {"cell": {"a": 7.481, "b": 7.538, "c": 9.893, "alpha": 72.44, "beta": 74.54, "gamma": 60.99}, "sites": [["Ba", "2i", 0.1756, 0.0313, 0.1307], ["Ti", "2i", 0.092, 0.1554, 0.503], ["Ti", "2i", 0.1812, 0.3716, 0.7517], ["Ti", "2i", 0.255, 0.5079, 0.2793], ["Ti", "2i", 0.2907, 0.5411, 0.981], ["Ti", "2i", 0.3691, 0.7247, 0.5029], ["Ti", "2i", 0.4218, 0.9165, 0.7682], ["O", "2i", 0.0472, 0.4147, 0.3743], ["O", "2i", 0.0628, 0.6754, 0.1405], ["O", "2i", 0.1017, 0.8739, 0.5995], ["O", "2i", 0.1301, 0.5421, 0.8721], ["O", "2i", 0.1909, 0.7116, 0.3767], ["O", "2i", 0.2236, 0.1513, 0.6397], ["O", "2i", 0.2406, 0.8288, 0.8905], ["O", "2i", 0.3317, 0.9899, 0.3875], ["O", "2i", 0.3442, 0.2924, 0.1395], ["O", "2i", 0.3734, 0.1309, 0.853], ["O", "2i", 0.3817, 0.4457, 0.6092], ["O", "2i", 0.4446, 0.5827, 0.117], ["O", "2i", 0.4827, 0.2763, 0.3665]], "relaxed_in": "r²SCAN", "starting_structure": "a measured one from the Crystallography Open Database"}, "ground_state": {"method": "r²SCAN", "program": "dft", "energy_above_hull_meV_per_atom": 1, "magnetic_order": "none"}, "notes_on_the_results": {"notes": ["The field's k-mesh was a little too coarse. So the response is corrected by two thirds of the change that r²SCAN shows from that mesh to a converged one, since HSE06's electronic permittivity changed by about that share in our tests. Uncorrected, its mean is 5.03."]}, "run_times": {"this_property": ["HSE06 single point (40 atoms, 8 k-points): 4.0 min on 16 vCPUs (AMD EPYC).", "HSE06 DFPT permittivity and Born charges with their ground state (40 atoms, 8 k-points): 19 min on 16 vCPUs (AMD EPYC).", "r²SCAN DFPT permittivity and Born charges with their ground state, 2 runs (40 atoms): 3.2 min (8 k-points) and 14 min (3×3×3 k-mesh, 4×4×4 k-mesh for the field's response in a reduced basis) on 16 vCPUs (AMD EPYC).", "Together these used 11 vCPU-hours."]}}